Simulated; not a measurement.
{"material": "amorphous SiO₂/largely crystalline HfO₂ with an oxide layer of 75% Mo and 25% Pa", "family": "dipole layers between amorphous silica and largely crystalline hafnia", "design": {"dopant": "Pa", "codopant": "Mo", "share": 75}, "added_cations_1e14_per_cm2": {"Mo": 5.44, "Pa": 1.81}, "method": "Learned potentials made this structure. NEP89 quenched the two films, and PET-MAD relaxed them, and then, with every mass set to 25 u, melted the middle of the stack at 5000 K, held it at 3200 K for 4.5 ps, cooled it to 1400 K in 9 ps and then to 100 K, and relaxed it. r²SCAN at 500 eV (PAW, Γ point, dipole correction) then relaxed it for up to 12 steps, towards 0.12 eV/Å. Atoms tagged 0 stayed where the potentials put them, and those tagged 2 moved as one body. The undoped stacks' and crystalline oxides' values were calculated beforehand in the DFT code, with the same PAW files. A threshold shift is the vacuum step of a blank, which is the same stack with a layer of HfO₂, less this stack's.", "check_against_measurements": "This method missed its check: for six elements, differences between mean shifts were 0.32 V off, where 0.25 was allowed and predicting no change gives 0.44. That supports a large change's direction, and not its size. The other quantities are unchecked. No measured shift was compared for Mo. No measured shift was compared for Pa.", "limits": "There is no silicon channel, gate metal or fixed charge, and the layer was put at the interface by hand. The potentials have no explicit long-range electrostatics. PET-MAD's energies favour large dipoles more than r²SCAN's do, so it probably exaggerates differences between layers. The slab's free faces can set its gap. The melt's height is fixed by an assumed volume for each oxide, which the added thickness mostly repeats.", "note": "This is one small glass. Its step scatters from glass to glass by 0.6 to 1.2 V, depending on the layer, so only the mean of many is a prediction. A state's shares are as the DFT code divides it among the atoms, and another division would give other shares.", "zero_of_the_shifts": "The blank only adds HfO₂ to HfO₂, which should shift nothing, yet its vacuum step lies 0.26 ± 0.05 V from that of the stack with no layer, for an unknown cause. So the zero of these shifts is unsure by about that much, and those from the blank were mostly more negative than the measured ones. This layer's mean shift is negative from the blank and positive from the stack with no layer, so the calculation doesn't show which way it moves a threshold.", "threshold_shift_of_all_cells_V": {"mean": -0.238, "standard_error": 0.08, "cells": 124, "mean_from_the_stack_with_no_layer": 0.026}, "r2SCAN": {"vacuum_step_hafnia_less_silica_eV": -1.489, "slab_gap_eV": 2.673, "highest_filled_state_shares": {"O": 0.94, "Si": 0.0, "Hf": 0.06, "Mo": 0.0, "Pa": 0.0}, "lowest_empty_state_shares": {"O": 0.37, "Si": 0.03, "Hf": 0.0, "Mo": 0.59, "Pa": 0.0}, "threshold_shift_V": -0.137, "largest_force_left_eV_per_angstrom": 0.099, "dopants": {"Mo": {"effective_coordination_number": 4.13, "oxygen_bond_angstrom": 1.8, "share_of_its_oxygens_on_Si": 0.21, "share_of_its_oxygens_on_Hf": 0.43}, "Pa": {"effective_coordination_number": 5.33, "oxygen_bond_angstrom": 2.159, "share_of_its_oxygens_on_Si": 0.18, "share_of_its_oxygens_on_Hf": 0.45}}, "Si_O_Si_bridges": 44, "oxygens_on_one_Si": 8, "O_O_bonds": 0}, "structure_from_the_learned_potentials": {"cell_angstrom": [10.5, 10.5, 31.0], "elements": "O Si O O O O O O O O O O O Si Si Si O O Si Si O O O O Si Si O Si Si O Si O Si O O O O Si O Si Si O O O Si O O O O O Si O O O O O O O Si O Si O Si O O Si Si Si Si O O O O Hf O O O Hf O O O Hf O O Hf O O Hf Hf O O Hf O O O O Hf O O O O Hf Hf O Hf O Hf Hf O Hf O O O Hf O O Hf O O Hf O O O Hf Hf O Hf O O O O Hf Hf O O Hf O O O O O Hf O O Mo O Mo O Pa O O O O Mo O O O O O O O O Mo O O Mo O O O O Mo Pa O O O", "tags": "1001100011101111001100100000111001101100011111010110100111100001110011001211212221112211222111111221212222212112122211212211211122122112211122211111111111111111111111111111111", "positions_angstrom": [[3.69, 10.401, 12.318], [8.002, 7.991, 6.317], [7.133, 3.147, 7.688], [7.942, 6.59, 9.791], [1.309, 7.128, 11.677], [8.863, 3.274, 5.78], [6.727, 7.056, 5.93], [1.797, 2.548, 8.767], [9.587, 7.911, 12.67], [0.867, 9.753, 11.847], [3.552, 6.038, 11.214], [3.029, 1.208, 6.853], [5.524, 5.322, 17.045], [5.298, 10.25, 12.278], [8.965, 4.275, 12.031], [2.89, 7.425, 11.695], [7.755, 9.486, 5.655], [6.931, 1.698, 5.431], [6.049, 5.253, 12.26], [9.681, 1.457, 12.29], [6.109, 5.636, 8.063], [7.339, 0.576, 7.791], [9.122, 4.004, 10.418], [2.779, 5.827, 8.669], [5.842, 5.8, 6.476], [6.678, 1.872, 8.558], [9.803, 2.257, 8.236], [6.895, 0.259, 6.233], [4.629, 8.992, 9.761], [3.283, 1.972, 13.933], [0.226, 6.741, 12.838], [10.271, 7.116, 8.448], [10.006, 3.238, 6.917], [8.887, 2.787, 12.724], [5.726, 6.509, 13.187], [5.298, 10.439, 6.235], [5.906, 5.37, 10.662], [4.956, 7.762, 13.857], [10.113, 4.796, 7.363], [2.876, 5.554, 7.069], [8.895, 7.682, 9.106], [7.559, 2.016, 9.9], [2.539, 4.647, 19.035], [5.58, 9.952, 10.709], [9.767, 9.207, 11.723], [3.772, 3.641, 10.028], [8.03, 8.326, 7.902], [2.25, 1.723, 11.343], [1.516, 6.285, 6.484], [1.573, 4.319, 10.61], [2.306, 2.863, 10.262], [4.183, 9.732, 8.4], [5.757, 3.906, 19.88], [0.881, 2.665, 6.268], [4.234, 6.1, 6.345], [9.332, 8.81, 10.215], [3.305, 8.518, 10.566], [8.945, 10.488, 12.337], [2.951, 5.065, 10.095], [3.01, 3.944, 6.875], [10.464, 6.344, 7.024], [6.355, 4.455, 5.661], [4.367, 0.51, 7.438], [7.581, 4.911, 12.524], [10.054, 1.61, 10.71], [6.368, 6.337, 9.478], [2.219, 2.569, 7.187], [7.271, 3.165, 6.075], [9.141, 2.517, 9.725], [5.538, 7.711, 9.444], [9.401, 7.14, 6.018], [5.075, 1.674, 8.341], [7.257, 2.068, 21.934], [9.088, 10.138, 25.141], [9.696, 10.078, 20.136], [4.939, 9.174, 19.074], [5.587, 8.675, 23.748], [3.675, 3.213, 19.952], [2.087, 0.898, 23.561], [2.088, 3.423, 23.749], [7.338, 0.932, 25.517], [2.208, 5.999, 21.376], [0.592, 2.941, 18.179], [7.099, 2.574, 17.579], [7.336, 7.556, 24.037], [3.836, 6.183, 25.509], [10.16, 5.091, 17.53], [0.499, 1.154, 19.231], [2.088, 10.14, 25.142], [3.839, 8.991, 25.569], [9.086, 0.892, 23.558], [5.594, 1.028, 21.401], [0.518, 4.867, 21.355], [6.94, 7.373, 21.875], [3.827, 4.741, 21.347], [1.953, 6.334, 16.934], [8.825, 6.75, 17.828], [3.838, 0.932, 25.512], [2.088, 8.673, 23.75], [4.164, 10.03, 21.708], [5.588, 6.149, 23.556], [9.101, 3.28, 17.952], [3.837, 2.308, 24.042], [9.087, 3.418, 23.753], [5.588, 4.892, 25.138], [7.334, 3.742, 25.568], [3.836, 7.559, 24.039], [5.829, 5.58, 21.445], [7.336, 8.99, 25.564], [0.396, 8.368, 20.028], [3.881, 2.173, 21.928], [0.339, 3.739, 25.568], [7.632, 4.824, 21.497], [5.588, 10.141, 25.141], [9.089, 8.67, 23.75], [0.335, 6.18, 25.518], [8.876, 0.909, 21.36], [0.302, 7.466, 21.929], [9.091, 6.142, 23.557], [2.401, 0.68, 21.546], [2.082, 6.147, 23.559], [3.838, 3.742, 25.567], [0.012, 8.249, 18.016], [9.324, 5.822, 21.487], [0.337, 7.553, 24.043], [2.002, 7.204, 19.881], [5.424, 8.517, 21.011], [7.054, 7.665, 17.6], [0.338, 8.989, 25.569], [7.337, 6.183, 25.509], [2.1, 10.011, 14.294], [2.087, 4.891, 25.141], [7.336, 2.305, 24.043], [0.329, 1.31, 21.836], [3.978, 7.324, 21.948], [0.338, 2.304, 24.042], [5.587, 3.425, 23.747], [9.432, 2.682, 15.946], [2.005, 2.159, 20.197], [1.713, 10.014, 20.085], [5.59, 0.899, 23.56], [9.088, 4.89, 25.141], [0.335, 0.93, 25.513], [9.279, 6.949, 19.823], [1.978, 0.373, 12.83], [5.58, 2.86, 15.232], [1.542, 4.63, 17.488], [2.196, 3.764, 16.211], [0.84, 8.076, 16.028], [4.386, 3.129, 17.936], [3.125, 8.825, 17.373], [4.693, 0.494, 16.804], [5.055, 4.022, 12.717], [9.287, 0.864, 15.974], [7.826, 4.897, 18.276], [5.738, 9.087, 13.291], [9.471, 7.227, 15.98], [3.47, 7.77, 13.163], [5.874, 1.18, 12.831], [4.452, 1.181, 19.615], [9.434, 0.772, 17.757], [6.894, 10.07, 21.108], [4.916, 2.504, 13.735], [5.427, 6.739, 19.782], [4.899, 7.712, 15.456], [3.722, 10.474, 18.064], [0.45, 1.406, 13.311], [9.207, 2.236, 19.825], [10.447, 10.062, 15.472], [2.127, 0.768, 17.861], [5.988, 3.881, 18.031], [5.023, 7.438, 17.628], [10.11, 5.269, 12.592], [0.988, 6.934, 14.239], [7.755, 0.443, 15.419]]}, "structure_after_r2SCAN": {"cell_angstrom": [10.5, 10.5, 31.0], "elements": "O Si O O O O O O O O O O O Si Si Si O O Si Si O O O O Si Si O Si Si O Si O Si O O O O Si O Si Si O O O Si O O O O O Si O O O O O O O Si O Si O Si O O Si Si Si Si O O O O Hf O O O Hf O O O Hf O O Hf O O Hf Hf O O Hf O O O O Hf O O O O Hf Hf O Hf O Hf Hf O Hf O O O Hf O O Hf O O Hf O O O Hf Hf O Hf O O O O Hf Hf O O Hf O O O O O Hf O O Mo O Mo O Pa O O O O Mo O O O O O O O O Mo O O Mo O O O O Mo Pa O O O", "tags": "1001100011101111001100100000111001101100011111010110100111100001110011001211212221112211222111111221212222212112122211212211211122122112211122211111111111111111111111111111111", "positions_angstrom": [[3.606, 10.324, 12.498], [8.002, 7.991, 6.317], [7.133, 3.147, 7.688], [7.929, 6.596, 9.792], [1.204, 7.097, 11.582], [8.863, 3.274, 5.78], [6.727, 7.056, 5.93], [1.797, 2.548, 8.767], [9.464, 7.849, 12.582], [0.783, 9.714, 11.896], [3.493, 6.022, 11.185], [3.029, 1.208, 6.853], [4.659, 4.933, 17.032], [5.198, 10.156, 12.367], [8.904, 4.256, 11.986], [2.785, 7.401, 11.614], [7.755, 9.486, 5.655], [6.931, 1.698, 5.431], [5.997, 5.174, 12.228], [9.624, 1.461, 12.268], [6.109, 5.636, 8.063], [7.339, 0.576, 7.791], [9.089, 3.996, 10.379], [2.779, 5.827, 8.669], [5.842, 5.8, 6.476], [6.678, 1.872, 8.558], [9.803, 2.257, 8.236], [6.895, 0.259, 6.233], [4.586, 8.999, 9.777], [3.237, 2.027, 13.906], [0.127, 6.706, 12.744], [10.271, 7.116, 8.448], [10.006, 3.238, 6.917], [8.785, 2.772, 12.674], [5.537, 6.322, 13.221], [5.298, 10.439, 6.235], [5.862, 5.364, 10.64], [4.785, 7.622, 13.804], [10.113, 4.796, 7.363], [2.876, 5.554, 7.069], [8.895, 7.682, 9.106], [7.543, 2.006, 9.902], [1.671, 4.041, 18.807], [5.459, 9.981, 10.775], [9.696, 9.198, 11.721], [3.774, 3.613, 10.022], [8.03, 8.326, 7.902], [2.286, 1.628, 11.305], [1.516, 6.285, 6.484], [1.571, 4.259, 10.62], [2.321, 2.809, 10.271], [4.183, 9.732, 8.4], [4.977, 3.43, 19.659], [0.881, 2.665, 6.268], [4.234, 6.1, 6.345], [9.302, 8.842, 10.192], [3.23, 8.516, 10.524], [8.891, 10.488, 12.352], [2.93, 5.02, 10.077], [3.01, 3.944, 6.875], [10.464, 6.344, 7.024], [6.355, 4.455, 5.661], [4.367, 0.51, 7.438], [7.549, 4.941, 12.489], [10.019, 1.586, 10.696], [6.352, 6.349, 9.479], [2.219, 2.569, 7.187], [7.271, 3.165, 6.075], [9.124, 2.502, 9.71], [5.526, 7.73, 9.484], [9.401, 7.14, 6.018], [5.075, 1.674, 8.341], [6.478, 1.573, 21.771], [8.302, 9.624, 24.98], [8.902, 9.525, 20.062], [4.275, 8.71, 18.886], [4.802, 8.16, 23.587], [2.893, 2.718, 19.712], [1.302, 0.383, 23.4], [1.302, 2.908, 23.588], [6.552, 0.417, 25.356], [1.428, 5.484, 21.235], [-0.206, 2.311, 17.882], [6.312, 1.907, 17.651], [6.551, 7.042, 23.876], [3.05, 5.668, 25.348], [9.349, 4.418, 17.167], [-0.264, 0.613, 19.063], [1.302, 9.625, 24.981], [3.053, 8.476, 25.408], [8.3, 0.378, 23.397], [4.819, 0.549, 21.245], [-0.255, 4.33, 21.225], [6.17, 6.875, 21.733], [3.038, 4.244, 21.105], [1.072, 5.765, 16.784], [8.241, 6.189, 17.566], [3.052, 0.418, 25.352], [1.302, 8.158, 23.589], [3.384, 9.537, 21.52], [4.802, 5.634, 23.395], [8.285, 2.658, 17.69], [3.052, 1.793, 23.881], [8.302, 2.903, 23.592], [4.802, 4.377, 24.977], [6.549, 3.228, 25.407], [3.05, 7.044, 23.878], [5.036, 5.091, 21.275], [6.551, 8.476, 25.403], [-0.402, 7.834, 19.908], [3.1, 1.676, 21.744], [-0.447, 3.225, 25.407], [6.833, 4.321, 21.316], [4.803, 9.626, 24.98], [8.303, 8.155, 23.589], [-0.451, 5.666, 25.357], [8.107, 0.423, 21.197], [-0.52, 6.936, 21.776], [8.305, 5.627, 23.396], [1.62, 0.184, 21.383], [1.296, 5.632, 23.398], [3.052, 3.227, 25.406], [-0.724, 7.777, 17.895], [8.551, 5.278, 21.325], [-0.449, 7.038, 23.882], [1.213, 6.681, 19.746], [4.666, 8.03, 20.868], [6.521, 7.136, 17.463], [-0.448, 8.474, 25.408], [6.551, 5.669, 25.348], [1.87, 10.121, 14.405], [1.301, 4.376, 24.98], [6.551, 1.79, 23.882], [-0.446, 0.847, 21.665], [3.212, 6.801, 21.789], [-0.448, 1.79, 23.881], [4.802, 2.91, 23.586], [8.408, 1.895, 15.73], [1.257, 1.616, 19.98], [0.911, 9.481, 19.968], [4.804, 0.384, 23.399], [8.302, 4.375, 24.98], [-0.45, 0.415, 25.352], [8.605, 6.288, 19.588], [1.874, 0.351, 12.885], [5.433, 2.893, 15.355], [0.735, 4.021, 17.232], [1.469, 3.217, 15.962], [0.34, 7.709, 16.036], [3.625, 2.614, 17.7], [2.482, 8.273, 17.176], [3.966, 0.027, 16.634], [5.122, 3.841, 12.651], [8.471, 0.076, 15.859], [7.045, 4.318, 17.911], [5.652, 8.884, 13.228], [9.078, 6.721, 15.788], [3.321, 7.717, 13.096], [5.823, 1.022, 13.046], [3.692, 0.68, 19.416], [8.795, 0.016, 17.603], [6.098, 9.578, 20.952], [4.891, 2.446, 13.801], [4.722, 6.291, 19.638], [4.612, 7.531, 15.389], [3.031, 9.987, 17.908], [0.42, 1.49, 13.233], [8.453, 1.673, 19.594], [9.799, 9.568, 15.163], [1.393, 0.159, 17.688], [5.243, 3.335, 17.839], [4.481, 6.997, 17.473], [10.072, 5.212, 12.544], [0.846, 6.906, 14.168], [6.962, -0.607, 15.545]]}, "run_times": ["melt and quench of 2 cells with the learned potential PET-MAD, 64 runs (175 atoms): 2,319 to 5,600 s each on 4 vCPUs (AMD EPYC, Intel Xeon).", "r²SCAN relaxation, 127 runs (175 atoms): 278 to 2,631 s each on 16 vCPUs (AMD EPYC, Intel Xeon).", "HSE06 single point, 4 runs (175 atoms): 526 to 1,227 s each on 16 vCPUs (AMD EPYC, Intel Xeon)."]}